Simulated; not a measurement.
{"formula": "MgInGaF6", "space_group": "P312", "property": "infrared spectrum", "method": {"name": "r²SCAN, from the harmonic vibrations at Γ and the Born charges", "program": "dft", "known_error": "In our tests of r²SCAN on 200 measured infrared and Raman lines of 41 crystals, half of the frequencies were within 1.6% and nine in ten within 7%, soft ones worst, but no intensity was compared with a measurement."}, "notes": ["By symmetry, the optical modes are 3A1, seen in Raman spectra alone; 5A2, seen in infrared spectra alone; and 8E, seen in both Raman and infrared spectra.", "Only a few kinds of bond are examined in naming a mode's motion, so it may also stretch others.", "The lines are at their harmonic, transverse frequencies. Stability away from Γ wasn't calculated. Intensities are areas, averaged over directions and for a mole of the formula as it's written. A relative one has the largest as 100, and is null where symmetry forbids the line. Brackets give the direction of the field that is absorbed. Only the main shares of the kinetic energy are given.", "The remaining notes are on the crystal's structure and ground state.", "The gap of a halide in r²SCAN is typically 25 to 35% too narrow, by our tests."], "values": {"infrared_active_lines": 13, "strongest_line_cm-1": 423, "its_intensity_km_per_mol": 1009, "total_intensity_km_per_mol": 2348, "highest_polar_longitudinal_frequency_cm-1": 559, "lines": [{"frequency_cm-1": 53, "symmetry": "E (⊥ c)", "relative_intensity": 7, "raman_active": true, "kinetic_energy": "In 64%, F 21%"}, {"frequency_cm-1": 56, "symmetry": "A2 (∥ c)", "relative_intensity": 12, "raman_active": false, "kinetic_energy": "In 63%, F 28%"}, {"frequency_cm-1": 132, "symmetry": "E (⊥ c)", "relative_intensity": 0, "raman_active": true, "kinetic_energy": "F 99%"}, {"frequency_cm-1": 152, "symmetry": "A2 (∥ c)", "relative_intensity": 2, "raman_active": false, "kinetic_energy": "F 83%"}, {"frequency_cm-1": 185, "symmetry": "A2 (∥ c)", "relative_intensity": 0, "raman_active": false, "kinetic_energy": "Ga 39%, F 35%, Mg 26%"}, {"frequency_cm-1": 189, "symmetry": "A1", "relative_intensity": null, "raman_active": true, "kinetic_energy": "F 100%"}, {"frequency_cm-1": 223, "symmetry": "E (⊥ c)", "relative_intensity": 6, "raman_active": true, "kinetic_energy": "F 90%"}, {"frequency_cm-1": 286, "symmetry": "E (⊥ c)", "relative_intensity": 25, "raman_active": true, "kinetic_energy": "F 84%, Ga 16%"}, {"frequency_cm-1": 329, "symmetry": "E (⊥ c)", "relative_intensity": 0, "raman_active": true, "kinetic_energy": "F 47%, Mg 29%, Ga 24%"}, {"frequency_cm-1": 349, "symmetry": "E (⊥ c)", "relative_intensity": 6, "raman_active": true, "kinetic_energy": "F 99%", "motion": "stretches Ga–F"}, {"frequency_cm-1": 419, "symmetry": "A1", "relative_intensity": null, "raman_active": true, "kinetic_energy": "F 100%", "motion": "stretches Mg–F"}, {"frequency_cm-1": 423, "symmetry": "E (⊥ c)", "relative_intensity": 100, "raman_active": true, "kinetic_energy": "F 48%, Mg 48%", "motion": "stretches Mg–F"}, {"frequency_cm-1": 424, "symmetry": "A2 (∥ c)", "relative_intensity": 24, "raman_active": false, "kinetic_energy": "F 51%, Mg 46%", "motion": "stretches Mg–F"}, {"frequency_cm-1": 465, "symmetry": "A2 (∥ c)", "relative_intensity": 44, "raman_active": false, "kinetic_energy": "F 67%, Ga 28%", "motion": "stretches Ga–F"}, {"frequency_cm-1": 491, "symmetry": "E (⊥ c)", "relative_intensity": 7, "raman_active": true, "kinetic_energy": "F 76%, Ga 15%", "motion": "stretches Ga–F"}, {"frequency_cm-1": 519, "symmetry": "A1", "relative_intensity": null, "raman_active": true, "kinetic_energy": "F 100%", "motion": "stretches Ga–F"}]}, "structure": {"cell": {"a": 5.213, "c": 5.99}, "sites": [["Mg", "1a", 0, 0, 0], ["In", "1d", "1/3", "2/3", 0.5], ["Ga", "1e", "2/3", "1/3", 0], ["F", "6l", 0.3464, 0.0515, 0.823]], "relaxed_in": "r²SCAN", "starting_structure": "a calculated one from the Alexandria database"}, "ground_state": {"method": "r²SCAN", "program": "dft", "energy_above_hull_meV_per_atom": 34, "magnetic_order": "none"}, "notes_on_the_results": {"notes": ["The Born charges, as means over directions and each element's atoms, are 2.06 for Mg, 1.73 for In, 3.07 for Ga and −1.14 for F. A line's dipole needn't follow from the mean Born charges, since their principal values run from 1.44 to 2.31 for In and from −1.67 to −0.71 for F."]}, "run_times": {"this_property": ["r²SCAN DFPT Γ-point phonons, permittivity and Born charges with their ground state (9 atoms, 81 k-points, further k-points of its own for the field's response): 20 s on 16 vCPUs (AMD EPYC)."]}}